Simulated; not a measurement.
{"material": "amorphous SiO₂/largely crystalline HfO₂ with an oxide layer of 50% Ca and 50% Sc", "family": "dipole layers between amorphous silica and largely crystalline hafnia", "design": {"dopant": "Sc", "codopant": "Ca", "share": 50}, "added_cations_1e14_per_cm2": {"Ca": 3.63, "Sc": 3.63}, "method": "Learned potentials made this structure. NEP89 quenched the two films, and PET-MAD relaxed them, and then, with every mass set to 25 u, melted the middle of the stack at 5000 K, held it at 3200 K for 4.5 ps, cooled it to 1400 K in 9 ps and then to 100 K, and relaxed it. r²SCAN at 500 eV (PAW, Γ point, dipole correction) then relaxed it for up to 12 steps, towards 0.12 eV/Å. Atoms tagged 0 stayed where the potentials put them, and those tagged 2 moved as one body. The undoped stacks' and crystalline oxides' values were calculated beforehand in the DFT code, with the same PAW files. A threshold shift is the vacuum step of a blank, which is the same stack with a layer of HfO₂, less this stack's.", "check_against_measurements": "This method missed its check: for six elements, differences between mean shifts were 0.32 V off, where 0.25 was allowed and predicting no change gives 0.44. That supports a large change's direction, and not its size. The other quantities are unchecked. No measured shift was compared for Ca. Measured with Sc alone, in other stacks: −0.05 V for a whole film of its oxide, with fixed charge taken out (Adachi et al., ECS Transactions 11(4), 157, 2007).", "limits": "There is no silicon channel, gate metal or fixed charge, and the layer was put at the interface by hand. The potentials have no explicit long-range electrostatics. PET-MAD's energies favour large dipoles more than r²SCAN's do, so it probably exaggerates differences between layers. The slab's free faces can set its gap. The melt's height is fixed by an assumed volume for each oxide, which the added thickness mostly repeats.", "note": "This is one small glass. Its step scatters from glass to glass by 0.6 to 1.2 V, depending on the layer, so only the mean of many is a prediction. A state's shares are as the DFT code divides it among the atoms, and another division would give other shares.", "zero_of_the_shifts": "The blank only adds HfO₂ to HfO₂, which should shift nothing, yet its vacuum step lies 0.26 ± 0.05 V from that of the stack with no layer, for an unknown cause. So the zero of these shifts is unsure by about that much, and those from the blank were mostly more negative than the measured ones.", "threshold_shift_of_all_cells_V": {"mean": -0.496, "standard_error": 0.076, "cells": 128, "mean_from_the_stack_with_no_layer": -0.231}, "r2SCAN": {"vacuum_step_hafnia_less_silica_eV": -2.127, "slab_gap_eV": 3.112, "highest_filled_state_shares": {"O": 0.94, "Si": 0.04, "Hf": 0.0, "Ca": 0.01, "Sc": 0.0}, "lowest_empty_state_shares": {"O": 0.39, "Si": 0.0, "Hf": 0.61, "Ca": 0.0, "Sc": 0.0}, "threshold_shift_V": 0.482, "largest_force_left_eV_per_angstrom": 0.092, "dopants": {"Ca": {"effective_coordination_number": 4.41, "oxygen_bond_angstrom": 2.354, "share_of_its_oxygens_on_Si": 0.94, "share_of_its_oxygens_on_Hf": 0.17}, "Sc": {"effective_coordination_number": 4.62, "oxygen_bond_angstrom": 2.054, "share_of_its_oxygens_on_Si": 0.61, "share_of_its_oxygens_on_Hf": 0.44}}, "Si_O_Si_bridges": 36, "oxygens_on_one_Si": 24, "O_O_bonds": 0}, "structure_from_the_learned_potentials": {"cell_angstrom": [10.5, 10.5, 29.0], "elements": "O O O O O O Si Si Si O O O Si O Si Si Si Si O O O O O Si O O O Si O O Si O O O Si O O O Si O O Si O O O O O Si Si O Si O O O O O Si O O Si O Si O Si Si Si O O Si O O O O Hf Hf O Hf Hf O O Hf O O O Hf O O O O O O O Hf O Hf O O O O O Hf Hf O O O Hf Hf Hf O Hf O Hf O O O Hf O Hf O O O O O Hf O O O O O Hf O O Hf O Hf O O O Hf O O Hf Hf O Ca Sc O Sc Ca O Sc O O O O O O Ca Ca O Sc O", "tags": "110011000000110100011000011101011011011011000001000010111000010101010111122221121222212121222121212221222112111121121212212111122212111111112212111111111111111111", "positions_angstrom": [[9.412, 6.345, 10.284], [3.898, 7.941, 10.561], [2.245, 6.961, 6.12], [9.739, 0.756, 5.333], [2.678, 9.958, 11.902], [6.19, 9.997, 10.608], [4.377, 3.445, 6.901], [8.325, 4.834, 6.682], [2.793, 5.748, 7.048], [3.972, 4.904, 6.269], [1.731, 2.239, 8.971], [9.006, 8.667, 5.661], [2.992, 0.911, 11.258], [3.851, 0.593, 9.909], [6.05, 4.673, 8.909], [7.186, 0.107, 11.792], [5.438, 9.182, 6.737], [8.047, 7.608, 6.458], [8.058, 1.578, 7.104], [1.445, 1.631, 11.324], [9.52, 6.464, 13.427], [2.16, 9.079, 7.87], [0.265, 2.458, 6.91], [9.608, 6.411, 8.692], [4.755, 3.789, 8.461], [7.117, 3.81, 9.85], [6.942, 7.306, 12.638], [3.889, 9.05, 16.082], [3.973, 8.956, 6.062], [1.723, 7.611, 12.183], [6.451, 1.424, 6.982], [9.543, 2.263, 10.015], [2.975, 5.535, 10.838], [10.213, 9.863, 7.54], [1.476, 0.064, 15.133], [0.74, 4.123, 10.508], [1.187, 9.284, 5.463], [5.515, 5.995, 9.702], [4.316, 3.714, 16.163], [9.506, 5.06, 7.794], [2.08, 1.14, 14.104], [3.142, 8.368, 11.967], [5.422, 9.258, 8.38], [1.712, 4.614, 7.52], [3.032, 2.526, 6.787], [6.487, 8.022, 6.331], [5.645, 2.652, 6.27], [3.877, 6.449, 9.896], [9.346, 2.083, 6.244], [3.34, 6.514, 8.361], [2.411, 8.58, 6.334], [6.914, 4.845, 7.528], [8.453, 9.647, 11.737], [8.411, 7.38, 8.067], [0.51, 9.47, 9.967], [8.657, 3.766, 11.988], [0.664, 2.586, 10.178], [0.404, 7.352, 8.464], [8.251, 6.157, 5.744], [1.647, 2.975, 7.542], [6.047, 0.08, 6.178], [7.962, 6.801, 13.795], [5.942, 1.275, 8.514], [8.175, 2.9, 10.719], [10.173, 9.781, 5.919], [5.284, 0.055, 9.376], [8.738, 3.546, 5.76], [3.788, 1.948, 12.222], [0.667, 8.96, 8.484], [4.24, 8.324, 13.134], [4.905, 10.327, 15.962], [7.361, 1.659, 11.376], [0.121, 9.872, 14.643], [2.029, 4.357, 22.134], [9.026, 4.351, 22.141], [0.277, 0.215, 21.843], [0.282, 6.94, 23.236], [5.545, 10.388, 18.035], [5.462, 9.421, 19.924], [7.28, 5.466, 21.856], [7.487, 2.705, 19.517], [7.28, 0.217, 21.85], [5.532, 5.797, 23.667], [0.262, 2.937, 21.652], [3.778, 1.687, 23.236], [3.422, 3.726, 17.566], [2.027, 0.547, 23.653], [3.965, 1.049, 18.559], [5.526, 2.985, 23.62], [2.512, 9.238, 15.314], [2.037, 8.24, 23.599], [3.796, 8.189, 21.647], [0.274, 1.689, 23.235], [2.161, 4.169, 19.944], [3.787, 6.942, 23.235], [5.234, 5.072, 16.18], [9.033, 8.238, 23.613], [4.852, 7.806, 15.718], [2.033, 5.8, 23.659], [2.021, 2.987, 23.602], [5.533, 9.602, 22.131], [0.152, 8.019, 19.463], [9.029, 0.542, 23.66], [3.782, 0.217, 21.841], [5.537, 8.239, 23.61], [0.159, 2.829, 19.583], [2.006, 0.065, 18.35], [5.532, 4.351, 22.143], [9.187, 1.629, 19.541], [3.712, 2.821, 19.469], [7.877, 3.645, 17.815], [7.353, 8.209, 19.591], [5.524, 0.542, 23.658], [7.56, 5.95, 16.992], [5.662, 6.902, 19.319], [7.276, 1.688, 23.243], [9.046, 4.211, 20.041], [9.028, 9.601, 22.134], [1.766, 1.634, 19.525], [9.035, 5.795, 23.664], [3.786, 2.938, 21.654], [6.783, 1.197, 18.492], [3.784, 5.464, 21.851], [3.707, 7.819, 19.542], [7.509, 5.296, 14.294], [3.641, 6.466, 17.913], [9.01, 9.303, 20.045], [9.02, 2.985, 23.618], [7.274, 2.935, 21.658], [2.031, 9.606, 22.127], [0.339, 4.063, 17.999], [0.279, 5.463, 21.85], [9.419, 4.391, 13.616], [1.92, 6.803, 19.766], [1.921, 5.414, 18.282], [5.626, 2.697, 15.997], [2.151, 9.294, 19.996], [0.406, 9.308, 17.996], [5.712, 6.742, 17.258], [7.791, 7.959, 14.917], [0.276, 8.188, 21.65], [7.285, 6.942, 23.242], [7.215, 4.083, 15.994], [7.286, 8.187, 21.652], [7.575, 7.814, 10.522], [1.06, 5.772, 11.474], [1.56, 0.79, 16.582], [9.146, 5.286, 18.225], [9.782, 8.41, 16.058], [8.848, 3.31, 15.151], [5.977, 8.601, 13.909], [8.858, 6.9, 19.38], [3.46, 3.454, 14.834], [3.611, 9.072, 17.753], [0.315, 6.615, 17.742], [0.892, 4.362, 13.196], [6.734, 8.672, 17.691], [4.807, 1.35, 14.213], [0.216, 9.538, 12.089], [6.351, 10.485, 13.202], [2.285, 2.904, 13.304], [5.515, 3.583, 19.87]]}, "structure_after_r2SCAN": {"cell_angstrom": [10.5, 10.5, 29.0], "elements": "O O O O O O Si Si Si O O O Si O Si Si Si Si O O O O O Si O O O Si O O Si O O O Si O O O Si O O Si O O O O O Si Si O Si O O O O O Si O O Si O Si O Si Si Si O O Si O O O O Hf Hf O Hf Hf O O Hf O O O Hf O O O O O O O Hf O Hf O O O O O Hf Hf O O O Hf Hf Hf O Hf O Hf O O O Hf O Hf O O O O O Hf O O O O O Hf O O Hf O Hf O O O Hf O O Hf Hf O Ca Sc O Sc Ca O Sc O O O O O O Ca Ca O Sc O", "tags": "110011000000110100011000011101011011011011000001000010111000010101010111122221121222212121222121212221222112111121121212212111122212111111112212111111111111111111", "positions_angstrom": [[9.404, 6.357, 10.28], [3.896, 7.961, 10.532], [2.245, 6.961, 6.12], [9.739, 0.756, 5.333], [2.661, 9.994, 11.872], [6.159, 10.021, 10.608], [4.377, 3.445, 6.901], [8.325, 4.834, 6.682], [2.793, 5.748, 7.048], [3.972, 4.904, 6.269], [1.731, 2.239, 8.971], [9.006, 8.667, 5.661], [2.961, 0.935, 11.203], [3.821, 0.591, 9.862], [6.05, 4.673, 8.909], [7.187, 0.13, 11.759], [5.438, 9.182, 6.737], [8.047, 7.608, 6.458], [8.058, 1.578, 7.104], [1.416, 1.658, 11.306], [9.51, 6.542, 13.37], [2.16, 9.079, 7.87], [0.265, 2.458, 6.91], [9.608, 6.411, 8.692], [4.755, 3.789, 8.461], [7.115, 3.83, 9.855], [6.921, 7.34, 12.572], [3.885, 9.063, 15.983], [3.973, 8.956, 6.062], [1.712, 7.649, 12.133], [6.451, 1.424, 6.982], [9.532, 2.288, 9.965], [3.012, 5.542, 10.839], [10.213, 9.863, 7.54], [1.455, 0.131, 15.083], [0.737, 4.142, 10.462], [1.187, 9.284, 5.463], [5.524, 6.008, 9.691], [4.361, 3.732, 16.054], [9.506, 5.06, 7.794], [2.053, 1.209, 14.055], [3.127, 8.407, 11.922], [5.422, 9.258, 8.38], [1.712, 4.614, 7.52], [3.032, 2.526, 6.787], [6.487, 8.022, 6.331], [5.645, 2.652, 6.27], [3.896, 6.462, 9.883], [9.346, 2.083, 6.244], [3.34, 6.514, 8.361], [2.411, 8.58, 6.334], [6.914, 4.845, 7.528], [8.446, 9.661, 11.695], [8.411, 7.38, 8.067], [0.526, 9.482, 9.961], [8.697, 3.758, 11.966], [0.646, 2.604, 10.152], [0.404, 7.352, 8.464], [8.251, 6.157, 5.744], [1.647, 2.975, 7.542], [6.047, 0.08, 6.178], [7.942, 6.829, 13.721], [5.942, 1.275, 8.514], [8.181, 2.917, 10.696], [10.173, 9.781, 5.919], [5.266, 0.062, 9.36], [8.738, 3.546, 5.76], [3.772, 1.979, 12.144], [0.667, 8.96, 8.484], [4.218, 8.38, 13.095], [4.93, 10.32, 15.864], [7.366, 1.679, 11.35], [0.092, 9.937, 14.611], [2.076, 4.306, 22.027], [9.073, 4.3, 22.033], [0.324, 0.165, 21.736], [0.329, 6.89, 23.129], [5.586, 10.368, 17.929], [5.506, 9.396, 19.815], [7.327, 5.416, 21.749], [7.532, 2.676, 19.401], [7.327, 0.166, 21.742], [5.578, 5.746, 23.56], [0.308, 2.887, 21.545], [3.825, 1.637, 23.128], [3.481, 3.72, 17.463], [2.074, 0.497, 23.546], [4.015, 1.036, 18.461], [5.573, 2.934, 23.513], [2.504, 9.309, 15.241], [2.084, 8.19, 23.492], [3.843, 8.139, 21.54], [0.32, 1.638, 23.128], [2.21, 4.147, 19.84], [3.834, 6.892, 23.128], [5.274, 5.087, 16.077], [9.08, 8.187, 23.506], [4.833, 7.808, 15.632], [2.08, 5.75, 23.552], [2.067, 2.937, 23.495], [5.579, 9.552, 22.024], [0.205, 7.988, 19.356], [9.076, 0.492, 23.553], [3.828, 0.166, 21.734], [5.584, 8.188, 23.503], [0.207, 2.802, 19.473], [2.054, 0.055, 18.267], [5.579, 4.301, 22.036], [9.235, 1.609, 19.419], [3.755, 2.803, 19.36], [7.885, 3.638, 17.72], [7.405, 8.188, 19.488], [5.57, 0.492, 23.551], [7.618, 5.946, 16.878], [5.716, 6.89, 19.188], [7.323, 1.638, 23.135], [9.094, 4.181, 19.933], [9.075, 9.551, 22.026], [1.82, 1.608, 19.456], [9.082, 5.744, 23.557], [3.833, 2.888, 21.547], [6.835, 1.162, 18.378], [3.831, 5.414, 21.744], [3.749, 7.793, 19.434], [7.504, 5.314, 14.193], [3.683, 6.464, 17.816], [9.058, 9.271, 19.941], [9.066, 2.935, 23.511], [7.321, 2.885, 21.55], [2.077, 9.556, 22.02], [0.392, 4.047, 17.904], [0.325, 5.413, 21.743], [9.458, 4.47, 13.557], [1.973, 6.77, 19.682], [1.967, 5.405, 18.182], [5.66, 2.707, 15.87], [2.193, 9.26, 19.895], [0.444, 9.299, 17.917], [5.767, 6.754, 17.134], [7.741, 7.965, 14.862], [0.323, 8.137, 21.543], [7.331, 6.892, 23.135], [7.26, 4.089, 15.887], [7.333, 8.136, 21.545], [7.554, 7.839, 10.457], [1.092, 5.805, 11.409], [1.544, 0.84, 16.543], [9.187, 5.263, 18.116], [9.674, 8.524, 16.027], [8.954, 3.401, 15.117], [5.964, 8.637, 13.849], [8.894, 6.876, 19.276], [3.486, 3.5, 14.735], [3.63, 9.07, 17.654], [0.361, 6.606, 17.669], [0.921, 4.458, 13.137], [6.8, 8.669, 17.578], [4.786, 1.37, 14.124], [0.197, 9.544, 12.074], [6.373, 10.521, 13.178], [2.287, 2.967, 13.217], [5.557, 3.556, 19.787]]}, "run_times": ["melt and quench of 2 cells with the learned potential PET-MAD, 64 runs (162 atoms): 2,606 to 8,072 s each on 4 vCPUs (AMD EPYC, Intel Xeon).", "r²SCAN relaxation, 128 runs (162 atoms): 84 to 991 s each on 16 vCPUs (AMD EPYC, Intel Xeon).", "HSE06 single point, 4 runs (162 atoms): 425 to 813 s each on 16 vCPUs (AMD EPYC, Intel Xeon)."]}